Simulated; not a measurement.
{"formula": "Li2O", "space_group": "Pnma", "property": "lattice thermal conductivity", "of": {"temperature_K": 600}, "method": {"name": "the phonons' Boltzmann equation with three-phonon, four-phonon and isotope scattering, and wave-like tunnelling between branches, on forces from r²SCAN", "program": "The DFT code, phono3py 4.13 and FourPhonon 1.3, with our own scripts for the force constants", "known_error": "In our tests near 300 K, some in PBEsol, crystals that were too anharmonic for this method or had imaginary modes came out at 0.3 to 4 times the measured value."}, "notes": ["Wavevectors q are in the reciprocal axes of the conventional cell.", "The remaining notes are on the crystal's structure and ground state.", "The gap in r²SCAN is typically 20 to 30% too narrow, by our tests."], "caution": "Some of these results are doubtful; see the notes after them.", "values": {"conductivity_W_per_m_K": null}, "structure": {"cell": {"a": 5.054, "b": 3.089, "c": 5.813}, "sites": [["Li", "4c", 0.011, 0.25, 0.159], ["Li", "4c", 0.141, 0.25, 0.5799], ["O", "4c", 0.2541, 0.25, 0.9005]], "relaxed_in": "r²SCAN", "starting_structure": "a calculated one from the Materials Cloud three-dimensional crystals database, as copied in the data set Massive Atomic Diversity"}, "ground_state": {"method": "r²SCAN", "program": "dft", "energy_above_hull_meV_per_atom": 89, "magnetic_order": "none"}, "notes_on_the_results": {"notes": ["The conductivity isn't settled, since at 600 K the calculated widths of its phonons are on average 16.8% of their frequencies, counting none as over 100%, and we trust this perturbation theory only up to 8%. Without four-phonon scattering, whose calculated rates are unsure once they are so high, the mean width would be 10.8%. The fitted force constants give no imaginary phonon.", "The solution itself came to 2.75 W/(m K), as a mean over directions. That and the figures below may be far off, and count as no values. In our tests, crystals that were too anharmonic mostly came out at 0.4 to 0.9 times their measured conductivities, but CuI at 4 times. The force constants were fitted to the forces in 118 randomly displaced supercells, with Born charges found by perturbation theory with r²SCAN.", "By direction, the solution came to 2.78 W/(m K) along a, 2.82 along b and 2.66 along c.", "The heat capacity is 4.98 MJ/(m³ K). In displacements as large as classical thermal motion's, the cubic forces are 24% of the harmonic ones. The strongest bonds set that figure, which says little of a loosely held atom. Over all the modes, most of which carry little heat, the phonons' widths are on average 16.8% of their frequencies, and would be 10.8% without four-phonon scattering. Four-phonon collisions make 27% of the scattering of those that carry the heat.", "Half of the heat is carried by phonons below 140 cm⁻¹, and nine tenths below 493, in a spectrum that reaches 746. Half is carried by free paths of over 0.93 nm, in modes that hold 1.6% of the heat capacity. Half is carried by phonons that are faster than 4.2 km/s, and half by those that live longer than 0.20 ps. These medians follow whichever modes still carry the heat, so more scattering can raise them.", "By frequency, in steps of 100 cm⁻¹ from zero, the shares of the heat are 34, 27, 10, 13, 7 and 6%, with 4% above 600. By branch, counted from the lowest at each wavevector, the first 6 carry 16, 18, 23, 3, 3 and 2%, and the other 30 together 35%.", "These are the 8 modes with the largest shares of the heat on this mesh of 637 wavevectors, each with its number of equivalent wavevectors, its frequency, speed and lifetime, and their joint share: branch 3 at q = (0, 1/13, 0), ×2, 71 cm⁻¹, 8.2 km/s, 2.7 ps, 3.9%; branch 3 at q = (1/7, 0, 0), ×2, 90 cm⁻¹, 9.4 km/s, 1.3 ps, 2.8%; branch 3 at q = (0, 0, 1/7), ×2, 67 cm⁻¹, 7.9 km/s, 2.0 ps, 2.6%; branch 3 at q = (1/7, 0, 1/7), ×4, 107 cm⁻¹, 8.2 km/s, 0.88 ps, 2.4%; branch 2 at q = (0, 1/13, 1/7), ×4, 63 cm⁻¹, 5.4 km/s, 2.0 ps, 2.1%; branch 3 at q = (1/7, 1/13, 1/7), ×8, 120 cm⁻¹, 7.7 km/s, 0.52 ps, 2.1%; branch 3 at q = (1/7, 1/13, 0), ×4, 111 cm⁻¹, 8.7 km/s, 0.68 ps, 2.0%; branch 3 at q = (0, 1/13, 1/7), ×4, 83 cm⁻¹, 7.0 km/s, 1.1 ps, 1.9%. The modes nearest Γ also stand for the longer waves that the mesh misses, so their shares, and those of the lowest frequencies, depend on the mesh. The four-phonon rates are sampled at random, so the lifetime and share of a mode that is scattered mostly that way can be far off.", "It would be 19% higher without four-phonon scattering, the same with one isotope of each element, and the same by relaxation times, which treat every collision as resisting the flow. Tunnelling between modes gives 57% of it, or 1.6 W/(m K), which is left out of the shares of the heat above. Tunnelling isn't calculated again for any figure in grains, with one isotope or without four-phonon scattering. Our own correction for the longest sound waves, which phono3py's mesh samples poorly, gives 5% of the conductivity. In grains of 100 nm, whose walls scatter every phonon, it is 2.70 W/(m K), or 98% as much.", "At 600 K its phonons are strongly damped. Heat then also shifts their frequencies, which is left out, and can change the value by a third or more.", "A separate calculation of its harmonic spectrum, by frozen waves, found no imaginary mode at its own wavevectors.", "The remaining notes are on the crystal's structure and ground state.", "The crystal lies 89 meV per atom above another structure of this formula, a measured one (COD 4121514) in space group Fm-3m."]}, "run_times": {"this_property": ["Drawing of randomly displaced supercells: 3 s on 4 vCPUs (AMD EPYC).", "r²SCAN single point, 102 runs: from 3 s (36 atoms, 2×2×2 k-mesh) to 15 s (48 atoms, 12 k-points) on 4 vCPUs, summing to 14 min.", "r²SCAN single point, 20 runs (60 atoms): from 4 s (12 k-points) to 9 s (24 k-points) on 16 vCPUs (AMD EPYC), summing to 2.0 min.", "r²SCAN DFPT permittivity and Born charges with their ground state (12 atoms, 108 k-points, 108-point k-mesh for the density and further k-points of its own for the field's response): 3 s on 16 vCPUs (AMD EPYC).", "phono3py and FourPhonon, phonon Boltzmann transport with three-phonon scattering and randomly sampled four-phonon processes, after a fit of force constants to given forces (12 atoms, 637 three-phonon q-points): 3.8 min on 16 vCPUs (Intel Xeon).", "Together these used 2.5 vCPU-hours."]}}